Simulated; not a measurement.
{"formula": "MnFe6Co", "space_group": "R-3m", "property": "electric field gradients and quadrupole couplings", "method": {"name": "r²SCAN", "program": "dft", "known_error": "In our tests on 74 crystals, none a known magnet or with a U, 83 quadrupole couplings lay typically 10% from the measured ones, but small ones can be far off, and in four salts with nearly degenerate d orbitals Fe's Mössbauer splittings were mostly 1.6 to 3 times too large."}, "notes": ["The gradients are for atoms at rest. Vzz is the tensor's principal value of largest size. A coupling is the size of eQVzz/h, for the isotope's tabulated quadrupole moment Q (Stone, IAEA, INDC(NDS)-0833, 2021). A site's number counts its element's sites in the structure's order.", "The gradients are those of the magnetic state, whose order, uneven filling of the orbitals or slight distortion can give a site a gradient or an asymmetry that the structure's symmetry forbids. Where it makes a site's atoms differ, the largest is given. An NQR line leaves out the hyperfine field of that order, which would split it.", "The remaining notes are on the crystal's structure and ground state.", "r²SCAN puts the magnetic metals Cr, Fe and Co too low in energy beside many of their compounds, so one that has been made can seem unstable, most of all where that element is among its competing phases.", "r²SCAN can give a metal moments that are too large, or that the real one lacks, and can choose the wrong order."], "caution": "Some of these results are doubtful; see the notes after them.", "values": {"sites": {"Mn": {"Vzz_1e21_V_per_m2": -0.61, "asymmetry": 0.0, "isotope": "55Mn", "quadrupole_coupling_size_MHz": 4.89, "highest_NQR_line_MHz": 1.47}, "Fe1": {"Vzz_1e21_V_per_m2": 0.0}, "Fe2": {"Vzz_1e21_V_per_m2": 0.3, "asymmetry": 0.0}, "Fe3": {"Vzz_1e21_V_per_m2": -0.05, "asymmetry": 0.0}, "Co": {"Vzz_1e21_V_per_m2": -0.15, "asymmetry": 0.0, "Vzz_axis": "along c (towards a neighbouring Fe)", "isotope": "59Co", "quadrupole_coupling_size_MHz": 1.56, "highest_NQR_line_MHz": 0.335}}}, "structure": {"cell": {"a": 4.071, "c": 20.032}, "sites": [["Mn", "3a", 0, 0, 0], ["Fe", "6c", 0, 0, 0.1279], ["Fe", "6c", 0, 0, 0.2528], ["Fe", "6c", 0, 0, 0.3791], ["Co", "3b", 0, 0, 0.5]], "relaxed_in": "r²SCAN", "starting_structure": "a calculated one from the Alexandria database"}, "ground_state": {"method": "r²SCAN", "program": "dft", "energy_above_hull_meV_per_atom": 68, "magnetic_order": "ferromagnetic"}, "notes_on_the_results": {"notes": ["By Löwdin's projections, Co's d orbitals hold 7.78 electrons, and dxy + dx²−y² − (dxz + dyz)/2 − dz² is 0.00, with z along the axis of Vzz. These counts move charge from anions to cations, so they compare only between sites with like neighbours, and to about 0.03 electron. A positive imbalance makes Vzz more positive, but uneven p orbitals, which aren't counted, often outweigh it.", "At Fe1, Vzz is under 0.005 in size, and is counted as zero.", "At Mn, Fe2 and Fe3, a coarser mesh of k-points may change the gradient by up to a quarter, or by 0.04 × 10²¹ V/m² where it is small."]}, "run_times": {"this_property": ["r²SCAN single point with electric field gradients, 2 runs (8 atoms, spin-polarised): 52 s (2,048 k-points) and 86 s (4,000 k-points) on 16 vCPUs (AMD EPYC).", "r²SCAN single point (8 atoms, 864 k-points, spin-polarised): 92 s on 4 vCPUs (AMD EPYC).", "Together these used 43 vCPU-minutes."]}}